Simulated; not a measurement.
{"formula": "NpNTe", "space_group": "P4/nmm", "property": "band gap", "method": {"name": "HSE06, without phonons or spin–orbit coupling", "program": "dft", "known_error": "In our tests HSE06 left no gap in two magnets that are measured to have one of about 1 eV or more."}, "notes": ["The calculation keeps the crystal's symmetry, so it could miss a gap that needs orbitals or charges to order, or atoms to pair.", "The remaining notes are on the crystal's structure and ground state.", "A partly filled 5f shell has several states in r²SCAN, and a calculation can end in one that is up to 0.1 eV per atom above the lowest, with another gap and another ranking of the magnetic orders. In our tests, r²SCAN's volumes for metals with moments on uranium, plutonium or americium ran from 6% too small to 15% too large.", "The ground state's moments on neptunium are the spins alone, without the orbital moments that spin–orbit coupling brings. The real moments on neptunium, and their order, may be quite different, and in many such metals they vanish.", "DFT can miss strong correlation in the 5f bands of neptunium, so the real states at the Fermi level may be quite different.", "r²SCAN+rVV10 can give a metal moments that are too large, or that the real one lacks, and can choose the wrong order."], "caution": "The crystal's structure or ground state is in some doubt; see the notes after the results.", "structure": {"origin_choice": 2, "cell": {"a": 3.932, "c": 7.583}, "sites": [["Np", "2c", 0.25, 0.25, 0.1488], ["N", "2a", 0.75, 0.25, 0], ["Te", "2c", 0.25, 0.25, 0.6344]], "relaxed_in": "r²SCAN+rVV10", "starting_structure": "a calculated one from the Alexandria database"}, "values": {"band_gap_eV": 0.0}, "ground_state": {"method": "r²SCAN+rVV10", "program": "dft", "energy_above_hull_meV_per_atom": 30, "band_gap_eV": 0.0, "band_gap_with_spin_orbit_eV": 0.0, "magnetic_order": "antiferromagnetic"}, "notes_on_the_results": {"notes": ["The remaining notes are on the crystal's structure and ground state.", "A distortion to a lower symmetry strains the crystal by up to 0.2%, which is averaged out in the structure that is given."]}, "run_times": {"this_property": ["HSE06 single point with band energies (12 atoms, 98 k-points, bands at 8 k-points, spin-polarised): 30 min on 16 vCPUs (Intel Xeon).", "HSE06 single point with band energies, 3 runs (12 atoms, 98 k-points, bands at 8 k-points, spin-polarised): 6.8 to 9.8 min each on 32 vCPUs (Intel Xeon), summing to 24 min.", "PBEsol+U single point, 4 runs (12 atoms, 15 k-points, spin-polarised): 13 to 55 s each on 4 vCPUs (Intel Xeon), summing to 1.9 min.", "PBEsol+U search for the lowest filling of the orbitals (12 atoms, 15 k-points, spin-polarised, light settings): 5.5 min on 4 vCPUs (Intel Xeon).", "Together these used 21 vCPU-hours."]}}